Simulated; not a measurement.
{"formula": "CuNiF4", "space_group": "P2_1/c", "property": "magnetic ground state among collinear orders", "method": {"name": "r²SCAN+U (U = 2.4 eV on Ni)", "program": "dft", "known_error": "On oxides and halides with a U in our tests, it told rightly whether a magnet has a net moment or is an antiferromagnet in 158 of 184, missed measured ordered moments by 0.3 μB on average, and gave an order to 10 of 11 that really have none. Its competing phases and elements may have used one too. Put on one zero, their energies agreed within 0.13 meV per atom in nine of ten, but about one magnetic run in fifty ended in another state."}, "notes": ["The moments are spins alone, and a site's is that within a sphere whose radius is about 0.4 of its atom's shortest bond.", "A label such as F2 counts that element's sites, in the structure's order."], "caution": "Some of these results are doubtful; see the notes after them.", "structure": {"cell": {"a": 5.467, "b": 4.605, "c": 5.699, "beta": 110.53}, "sites": [["Cu", "2a", 0, 0, 0], ["Ni", "2d", 0.5, 0, 0.5], ["F", "4e", 0.1611, 0.2068, 0.3795], ["F", "4e", 0.3448, 0.696, 0.6621]], "relaxed_in": "r²SCAN+U (U = 2.4 eV on Ni)", "starting_structure": "a guess, made by putting other elements into another crystal's structure, and relaxing or resizing it with learned potentials"}, "values": {"magnetic_order": "antiferromagnetic", "kind_of_order_is_decided_in_this_method": true, "net_moment_μB_per_formula_unit": 0.0, "site_moments_μB": {"Cu": [0.76, -0.76], "Ni": [1.74, -1.74], "F2": [0.04, -0.04]}, "list_of_orders": [{"order": "the ground state's order (spins opposed in none of the Cu–Ni pairs at 3.19 Å, all at 3.57 Å and none of the Cu–Cu pairs at 5.46 Å)", "energy_meV_per_magnetic_atom": -20}, {"order": "spins opposed in half of the Cu–Ni pairs at 3.19 Å, all at 3.57 Å and none of the Cu–Cu pairs at 5.46 Å", "energy_meV_per_magnetic_atom": -18.9}, {"order": "Cu opposed to Ni (spins opposed in all of the Cu–Ni pairs at 3.19 Å, all at 3.57 Å and none of the Cu–Cu pairs at 5.46 Å)", "energy_meV_per_magnetic_atom": -17.5}, {"order": "parallel spins", "energy_meV_per_magnetic_atom": 0}]}, "ground_state": {"method": "r²SCAN+U", "program": "dft", "energy_above_hull_meV_per_atom": 6}, "notes_on_the_results": {"notes": ["By their coarse meshes of k-points, the list's energies can be several meV off.", "Spins are parallel out to 3.18 Å, and opposed in all of the Cu–Ni pairs at 3.57 Å and in all of the Cu–Cu pairs at 3.66 Å. The spins form alternating (010) layers, 2.3 Å apart.", "This is the lowest state found from 22 collinear starts. The list's distances and energies, per Cu or Ni atom, are from rougher runs with fewer k-points, on the structure relaxed from parallel spins. With the two compared states relaxed and with the full k-points, this state lies 21 meV per Cu or Ni atom below parallel spins. The list leaves out further states, from −14.1 up.", "The crystal has moments on Cu, which has no U, and in our tests on such compounds the gap in r²SCAN+U was typically a third of HSE06's."]}}